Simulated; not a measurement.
{"series": "added HX (0.8 per nm², or 1/8 for each (1×1) cell of the unreconstructed face), on bare Ge(100), with buckled dimers (p(2×2))", "what_changes": "the halogen X", "about": "These values are gathered from the members' own records, and the series may have further members that aren't given here. A pair of members is compared in the methods that have both. The methods disagree on it if two put it in opposite orders, each by more than any stated margin, and it's otherwise too close to tell if one is within that margin. Signs are counted likewise. A percentage is null where the mean size is within the margin. Agreement between methods doesn't show that they're right.", "quantities": [{"quantity": "the mean energy of HX(g) → HX(surface, split or whole), in eV", "methods_and_checks": ["r²SCAN+rVV10, on the lowest structures that a search on learned potentials and DFT's relaxations found. A mean or a change counts from the starting surface. RPBE, rev-vdW-DF2 and HSE06 are single points on the r²SCAN+rVV10 structures and lattice, and of those only rev-vdW-DF2 has dispersion. The cell keeps the untreated lattice, so a modified layer can be strained. Energies have no zero-point, thermal or spin–orbit terms, and none is a barrier. Against measurements, r²SCAN+rVV10 overbound atoms on metals by a mean 12% of their bonds (28% for halogens), where RPBE erred by 5%, and its shifts of levels were off by 38%. Both missed our marks. No binding energy was checked on a semiconductor."], "members": [{"member": "F", "note": "The added atoms lie on the surface, and break none of its back bonds. Still whole: 0 of the 1 HF.", "r²SCAN+rVV10": -1.65, "RPBE": -1.06, "rev-vdW-DF2": -1.27, "HSE06": -1.44}, {"member": "Cl", "note": "The added atoms lie on the surface, and break none of its back bonds. Still whole: 0 of the 1 HCl.", "r²SCAN+rVV10": -1.95, "RPBE": -1.32, "rev-vdW-DF2": -1.61, "HSE06": -1.75}, {"member": "Br", "note": "The added atoms lie on the surface, and break none of its back bonds. Still whole: 0 of the 1 HBr.", "r²SCAN+rVV10": -2.14, "RPBE": -1.44, "rev-vdW-DF2": -1.77, "HSE06": -1.92}], "agreement": {"margin": 0.03, "all methods": {"on_each_member's_sign": {"agree": 3, "disagree": 0}, "on_each_pair's_order": {"agree": 3, "disagree": 0}}, "RPBE against r²SCAN+rVV10": {"on_each_member's_sign": {"agree": 3, "disagree": 0}, "on_each_pair's_order": {"agree": 3, "disagree": 0}, "mean_difference": 0.64, "mean_absolute_difference_as_percent_of_the_mean_size": 33.4, "mean_absolute_difference_in_changes_between_members_as_percent_of_their_mean_size": 22.4}, "rev-vdW-DF2 against r²SCAN+rVV10": {"on_each_member's_sign": {"agree": 3, "disagree": 0}, "on_each_pair's_order": {"agree": 3, "disagree": 0}, "mean_difference": 0.363, "mean_absolute_difference_as_percent_of_the_mean_size": 19.0, "mean_absolute_difference_in_changes_between_members_as_percent_of_their_mean_size": 8.2}, "HSE06 against r²SCAN+rVV10": {"on_each_member's_sign": {"agree": 3, "disagree": 0}, "on_each_pair's_order": {"agree": 3, "disagree": 0}, "mean_difference": 0.21, "mean_absolute_difference_as_percent_of_the_mean_size": 11.0, "mean_absolute_difference_in_changes_between_members_as_percent_of_their_mean_size": 4.1}}}, {"quantity": "the rise of the vacuum level over the slab's inside, in eV", "methods_and_checks": ["r²SCAN+rVV10, on the lowest structures that a search on learned potentials and DFT's relaxations found. A mean or a change counts from the starting surface. RPBE, rev-vdW-DF2 and HSE06 are single points on the r²SCAN+rVV10 structures and lattice, and of those only rev-vdW-DF2 has dispersion. The cell keeps the untreated lattice, so a modified layer can be strained. Energies have no zero-point, thermal or spin–orbit terms, and none is a barrier. Against measurements, r²SCAN+rVV10 overbound atoms on metals by a mean 12% of their bonds (28% for halogens), where RPBE erred by 5%, and its shifts of levels were off by 38%. Both missed our marks. No binding energy was checked on a semiconductor."], "members": [{"member": "F", "r²SCAN+rVV10": 0.28, "RPBE": 0.29, "rev-vdW-DF2": 0.3, "HSE06": 0.31}, {"member": "Cl", "r²SCAN+rVV10": 0.25, "RPBE": 0.27, "rev-vdW-DF2": 0.28, "HSE06": 0.28}, {"member": "Br", "r²SCAN+rVV10": 0.24, "RPBE": 0.26, "rev-vdW-DF2": 0.26, "HSE06": 0.27}], "agreement": {"margin": 0.03, "all methods": {"on_each_member's_sign": {"agree": 3, "disagree": 0}, "on_each_pair's_order": {"agree": 0, "disagree": 0, "too_close_to_tell": 3}}, "RPBE against r²SCAN+rVV10": {"on_each_member's_sign": {"agree": 3, "disagree": 0}, "on_each_pair's_order": {"agree": 0, "disagree": 0, "too_close_to_tell": 3}, "mean_difference": 0.0167, "mean_absolute_difference_as_percent_of_the_mean_size": 6.5, "mean_absolute_difference_in_changes_between_members_as_percent_of_their_mean_size": null}, "rev-vdW-DF2 against r²SCAN+rVV10": {"on_each_member's_sign": {"agree": 3, "disagree": 0}, "on_each_pair's_order": {"agree": 1, "disagree": 0, "too_close_to_tell": 2}, "mean_difference": 0.0233, "mean_absolute_difference_as_percent_of_the_mean_size": 9.1, "mean_absolute_difference_in_changes_between_members_as_percent_of_their_mean_size": null}, "HSE06 against r²SCAN+rVV10": {"on_each_member's_sign": {"agree": 3, "disagree": 0}, "on_each_pair's_order": {"agree": 1, "disagree": 0, "too_close_to_tell": 2}, "mean_difference": 0.03, "mean_absolute_difference_as_percent_of_the_mean_size": 11.7, "mean_absolute_difference_in_changes_between_members_as_percent_of_their_mean_size": null}}}, {"quantity": "the energy to take off GeX(g), in eV", "methods_and_checks": ["r²SCAN+rVV10. Each value is one local removal from the lowest structure that a search found, with ligands from within 5 Å. What stays behind was only relaxed, so a value is an upper bound, and can jump by several eV between members with the atom that was within reach and how well its hole heals. All the methods share those structures, so their agreement doesn't make such a jump a trend in etching. None has been checked against a measurement. RPBE, rev-vdW-DF2 and HSE06 are single points on the r²SCAN+rVV10 structures and lattice, and of those only rev-vdW-DF2 has dispersion. The cell keeps the untreated lattice, so a modified layer can be strained. Energies have no zero-point, thermal or spin–orbit terms, and none is a barrier."], "members": [{"member": "F", "note": "Bonds cut: 3 Ge–Ge. It had 1 of its 1 ligand already. With the rest in its lowest known form it would be 4.47 eV in r²SCAN+rVV10, by a run with a doubt. Its own record lists a doubt.", "r²SCAN+rVV10": 4.61, "RPBE": 3.41, "rev-vdW-DF2": 3.83, "HSE06": 4.45}, {"member": "Cl", "note": "Bonds cut: 3 Ge–Ge and 1 Ge–Cl. It had none of its 1 ligand, and took 1 from other atoms. Its own record lists a doubt.", "r²SCAN+rVV10": 4.54, "RPBE": 3.34, "rev-vdW-DF2": 3.85, "HSE06": 4.31}, {"member": "Br", "note": "Bonds cut: 3 Ge–Ge and 1 Ge–Br. It had none of its 1 ligand, and took 1 from other atoms. Its own record lists a doubt.", "r²SCAN+rVV10": 4.58, "RPBE": 3.31, "rev-vdW-DF2": 3.87, "HSE06": 4.33}], "agreement": {"margin": 0.03, "all methods": {"on_each_member's_sign": {"agree": 3, "disagree": 0}, "on_each_pair's_order": {"agree": 0, "disagree": 1, "too_close_to_tell": 2}}, "RPBE against r²SCAN+rVV10": {"on_each_member's_sign": {"agree": 3, "disagree": 0}, "on_each_pair's_order": {"agree": 1, "disagree": 0, "too_close_to_tell": 2}, "mean_difference": -1.22, "mean_absolute_difference_as_percent_of_the_mean_size": 26.7, "mean_absolute_difference_in_changes_between_members_as_percent_of_their_mean_size": 100.0}, "rev-vdW-DF2 against r²SCAN+rVV10": {"on_each_member's_sign": {"agree": 3, "disagree": 0}, "on_each_pair's_order": {"agree": 0, "disagree": 0, "too_close_to_tell": 3}, "mean_difference": -0.727, "mean_absolute_difference_as_percent_of_the_mean_size": 15.9, "mean_absolute_difference_in_changes_between_members_as_percent_of_their_mean_size": 128.6}, "HSE06 against r²SCAN+rVV10": {"on_each_member's_sign": {"agree": 3, "disagree": 0}, "on_each_pair's_order": {"agree": 1, "disagree": 0, "too_close_to_tell": 2}, "mean_difference": -0.213, "mean_absolute_difference_as_percent_of_the_mean_size": 4.7, "mean_absolute_difference_in_changes_between_members_as_percent_of_their_mean_size": 128.6}}}]}